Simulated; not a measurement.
{"material": "amorphous Sb₁₂Ge₁₁Se₇₇", "family": "infrared chalcogenide glasses", "design": {"base": "Se", "second": "Ge", "second_percent": 11, "third": "Sb", "third_percent": 12, "fourth": null, "fourth_percent": 0}, "nominal_atomic_percent": {"Ge": 11.0, "Sb": 12.0, "Se": 77.0}, "method": "One cell of this glass, which learned potentials quenched from the melt and DFT then relaxed. One cell's values scatter about the glass's. The melts were cooled under a load, which was chosen to bring six trial glasses near their measured densities. So fast a quench leaves more disorder than a real glass has, and the composition may really crystallise or unmix. The cells were relaxed in r²SCAN+rVV10 at one k-point, without spin, first by VASP and then more tightly by our DFT code, which moved this cell's atoms by up to 0.04 Å. The density, the neighbours, the spectrum and HSE06's levels are our DFT code's, of the cells as it left them. The moduli, the formation energy and any dielectric constant are VASP's, of the cells as VASP had left them. A cell counts as relaxed if no force is over 0.15 eV/Å. A learned potential proposes how the ions follow a strain or a field, and directions in which it slides are pinned. That can leave one cell's modulus a fifth too high. The moduli are Voigt's averages, an upper bound. Neighbours are counted within 0.4 Å of the sum of their covalent radii but not across four-membered rings, and their means are over the atoms. The mean bond length averages each kind of bond's median. The formation energy is from the elements' crystals and molecules, whose runs had their own cutoff and k-meshes, with no correction. The electrons' responses are plain r²SCAN's. The spectrum is our DFT code's, of independent electrons on a 2×2×2 mesh, with the empty bands raised by HSE06's shift. Tauc's line is fitted where α is 100,000 to 400,000 per cm. The index is at 1550 nm, from that spectrum alone. The index leaves out the defects' absorption, below the Tauc gap or under 0.25 eV in r²SCAN. From that cut up to the foot of the range of Tauc's fit, or to 0.2 eV above the cut if that is higher, ε₂ is capped by a curve of Tauc's form, (1 − cut/E)², which is scaled to meet the spectrum there, so that ε₂ falls to zero with no step. That shape is a choice. The cut, and the share of ε₂ that the cap keeps, are the whole glass's. A nearly gapless cell's index can be a fifth from the others'. In plain r²SCAN this cell's gap is 0.33 eV at Γ, but 0.15 eV on the spectrum's mesh, so a gap at Γ overstates its band gap.", "check_against_measurements": {"summary": "Against measurements on chalcogenide films and glasses, this method's mean error, and its root-mean-square error in a change, were: density 3% low and 4% (32 cases, and 1 with no value); Young's modulus 14% low and 20% (32 cases); index 7% high and 11% (18 cases); dielectric constant κ 4% high and 24% (8 cases, and 2 with no value); Tauc gap 22% low and 29% (27 cases). Over amorphous materials of all sorts, they were 1% high and 2% for 50 bond lengths, and 1% high and 13% for 53 coordination numbers. Between like materials the Tauc gap did no better than predicting no change. There were too few cases to judge dielectric constant κ. No formation energy or thermal conductivity was compared. The check didn't have the cap on the spectrum, or our DFT code's relaxation, spectra and levels, so the errors with those are untested.", "properties": {"density": {"bar": "met", "least_change_taken_as_resolved": "10%"}, "Young's modulus": {"bar": "missed, with an error in a change of 20%, against a bar of 13% and 44% for predicting no change", "least_change_taken_as_resolved": "22%"}, "refractive index": {"bar": "missed, with an error in a change of 11%, against a bar of 3.5% and 22% for predicting no change", "least_change_taken_as_resolved": "13%"}, "mean bond length": {"bar": "missed, with an error in a change of 2.7% among films, against a bar of 2% and 22% for predicting no change", "least_change_taken_as_resolved": "4%"}, "mean coordination number": {"bar": "missed, with an error in a change of 13% (15% among films), against a bar of 10% and 69% for predicting no change", "least_change_taken_as_resolved": "17%"}}, "failed": {"Tauc gap, between like materials": "an error in a change of 29%, against a bar of 9% and 24% for predicting no change"}}, "atoms_in_the_cell": {"Ge": 11, "Sb": 12, "Se": 77}, "density_g_per_cm3": 4.569, "youngs_modulus_gpa": null, "mean_coordination": 2.42, "mean_bond_length_angstrom": 2.458, "formation_energy_ev_per_atom": -0.087, "refractive_index": 2.721, "tauc_gap_ev": 1.544, "bulk_modulus_gpa": null, "shear_modulus_gpa": null, "hse06_gap_between_levels_at_gamma_ev": 0.488, "failures": ["It gave no response to a field. As VASP had left it, its gap in r²SCAN is under 0.25 eV, which is too narrow for a finite field."], "structure_from_the_learned_potential": {"cubic_cell_side_angstrom": 14.42, "positions_angstrom": {"Ge": [[9.761, 4.708, 14.316], [13.065, 13.476, 12.165], [6.971, 10.379, 3.118], [6.151, 11.614, 6.36], [6.761, 8.166, 7.495], [12.738, 0.553, 4.992], [2.414, 1.02, 0.327], [11.753, 6.218, 11.565], [10.285, 5.994, 2.655], [7.576, 12.45, 0.514], [0.066, 10.507, 1.035]], "Sb": [[0.313, 7.888, 8.316], [11.73, 0.002, 9.069], [8.231, 12.232, 11.002], [1.795, 10.734, 7.088], [1.035, 7.354, 1.319], [10.39, 8.049, 7.787], [13.004, 8.462, 4.371], [5.467, 0.166, 12.571], [4.444, 6.097, 8.702], [12.574, 3.89, 4.821], [6.872, 3.299, 10.64], [3.279, 1.347, 3.48]], "Se": [[4.539, 7.812, 2.445], [6.7, 2.751, 4.619], [11.529, 12.398, 10.729], [13.492, 5.48, 12.969], [12.395, 6.989, 6.47], [11.927, 8.55, 10.979], [8.555, 7.764, 5.984], [4.942, 1.573, 10.431], [10.383, 1.652, 10.502], [1.683, 3.416, 3.741], [13.67, 8.602, 14.323], [11.802, 5.04, 1.061], [11.116, 13.286, 4.57], [8.426, 1.107, 4.849], [2.851, 14.367, 12.704], [5.635, 12.272, 11.29], [9.289, 2.427, 13.85], [6.972, 6.836, 9.41], [0.208, 11.673, 12.052], [11.961, 2.091, 6.63], [8.194, 0.913, 10.043], [8.906, 13.391, 13.253], [2.018, 3.938, 13.099], [8.268, 5.744, 1.42], [0.48, 14.129, 5.69], [8.013, 11.504, 4.894], [7.086, 3.062, 13.321], [6.631, 8.071, 3.603], [14.096, 6.337, 3.319], [10.63, 9.572, 12.656], [0.613, 2.524, 0.004], [9.619, 13.333, 7.845], [12.836, 1.93, 3.071], [1.353, 8.268, 5.976], [0.663, 4.53, 11.304], [12.923, 11.659, 2.41], [3.507, 4.744, 4.377], [8.644, 10.566, 1.445], [6.158, 13.87, 7.251], [4.431, 5.516, 2.266], [4.238, 10.97, 5.244], [11.251, 12.138, 6.603], [1.394, 11.914, 14.054], [6.985, 14.314, 1.89], [9.518, 5.889, 12.265], [3.416, 9.415, 12.939], [1.611, 9.572, 2.576], [10.091, 4.512, 4.491], [8.918, 1.049, 2.578], [12.467, 14.29, 14.302], [13.582, 1.159, 11.217], [4.923, 11.415, 2.451], [1.811, 5.127, 7.531], [2.311, 3.498, 9.125], [2.758, 8.651, 9.423], [1.761, 14.107, 2.165], [9.951, 5.643, 8.74], [4.756, 4.748, 11.791], [2.884, 13.002, 8.577], [4.722, 7.494, 6.521], [11.411, 12.388, 0.766], [6.659, 10.383, 8.344], [3.9, 14.354, 6.99], [5.369, 11.716, 0.041], [10.663, 8.262, 3.112], [4.286, 2.182, 1.204], [7.094, 4.274, 6.315], [13.983, 10.405, 8.493], [8.441, 9.682, 11.895], [1.003, 0.106, 9.7], [5.327, 8.431, 12.012], [0.91, 1.79, 8.163], [5.768, 6.404, 13.096], [0.571, 11.882, 4.998], [5.376, 3.666, 7.811], [1.762, 8.425, 11.565], [12.119, 5.113, 9.484]]}}, "structure_relaxed_by_dft": {"cubic_cell_side_angstrom": 14.473, "positions_angstrom": {"Ge": [[9.75, 4.696, 14.344], [13.054, 13.868, 12.183], [6.965, 10.36, 3.191], [6.11, 11.385, 6.602], [7.189, 7.991, 7.64], [12.661, 0.348, 4.972], [2.416, 1.219, 0.44], [11.825, 6.342, 11.632], [10.225, 6.043, 2.631], [7.471, 12.516, 0.621], [0.134, 10.87, 0.901]], "Sb": [[0.447, 7.521, 7.839], [11.654, 0.361, 9.032], [7.967, 11.99, 11.197], [1.756, 10.61, 6.912], [1.153, 7.687, 0.929], [10.949, 7.626, 7.687], [13.342, 8.366, 4.14], [5.412, 0.12, 12.712], [4.764, 6.056, 8.787], [12.469, 3.696, 4.283], [6.678, 3.32, 10.831], [3.474, 1.317, 3.586]], "Se": [[4.507, 7.851, 2.636], [6.828, 2.485, 5.065], [11.46, 12.886, 10.76], [13.47, 5.758, 13.277], [12.764, 6.606, 6.047], [11.679, 8.671, 11.03], [8.959, 7.828, 6.055], [5.287, 1.203, 10.349], [10.599, 2.214, 10.549], [1.832, 3.3, 4.045], [13.757, 9.03, 14.164], [11.771, 5.004, 1.101], [11.023, 13.097, 4.812], [8.574, 0.85, 4.952], [2.827, 0.614, 12.684], [5.386, 12.206, 11.555], [9.146, 2.417, 13.964], [7.36, 6.626, 9.531], [0.121, 12.084, 12.031], [12.218, 2.192, 6.42], [8.434, 1.36, 10.318], [8.722, 13.378, 13.287], [1.879, 4.441, 14.033], [8.271, 5.938, 1.26], [0.339, 14.104, 5.776], [7.925, 11.376, 5.079], [6.963, 3.11, 13.508], [6.706, 8.019, 3.602], [14.421, 6.393, 2.84], [10.438, 9.588, 12.819], [0.527, 2.7, 0.369], [9.426, 13.885, 8.044], [12.583, 1.467, 2.896], [1.609, 8.228, 5.62], [0.948, 5.113, 11.985], [13.017, 11.946, 2.305], [3.691, 4.662, 4.448], [8.689, 10.748, 1.613], [5.959, 13.568, 7.567], [4.322, 5.57, 2.26], [4.185, 10.69, 5.5], [10.93, 12.33, 7.022], [1.418, 12.316, 13.97], [6.879, 14.464, 1.875], [9.62, 5.694, 12.171], [3.151, 9.43, 12.53], [1.662, 9.827, 2.378], [9.98, 4.41, 4.345], [8.853, 1.021, 2.637], [12.379, 0.141, 14.305], [13.793, 1.493, 11.312], [4.918, 11.375, 2.538], [2.35, 5.085, 7.391], [2.236, 3.68, 9.241], [2.763, 8.776, 8.944], [1.978, 14.163, 2.194], [10.556, 5.196, 8.55], [4.379, 4.479, 11.879], [2.519, 12.595, 8.591], [5.232, 7.232, 6.545], [11.462, 12.614, 0.66], [6.73, 10.152, 8.551], [3.69, 13.968, 7.148], [5.297, 11.629, 0.149], [10.851, 8.253, 3.086], [4.288, 2.373, 1.337], [7.441, 4.037, 6.704], [13.872, 10.0, 7.989], [8.183, 9.565, 12.226], [0.806, 0.364, 9.729], [5.008, 8.21, 11.815], [0.918, 2.005, 8.13], [5.285, 6.251, 13.097], [0.81, 12.012, 4.823], [5.546, 3.586, 8.032], [1.476, 8.991, 10.899], [12.624, 5.207, 9.674]]}}, "structure_as_vasp_had_left_it": {"cubic_cell_side_angstrom": 14.474, "positions_angstrom": {"Ge": [[9.749, 4.682, 14.349], [13.05, 13.868, 12.185], [6.959, 10.371, 3.19], [6.095, 11.405, 6.599], [7.191, 8.014, 7.634], [12.652, 0.343, 4.982], [2.436, 1.205, 0.44], [11.829, 6.327, 11.63], [10.237, 6.043, 2.632], [7.476, 12.523, 0.618], [0.129, 10.866, 0.904]], "Sb": [[0.443, 7.513, 7.846], [11.642, 0.34, 9.024], [7.99, 11.959, 11.2], [1.752, 10.611, 6.921], [1.154, 7.676, 0.927], [10.952, 7.62, 7.702], [13.358, 8.368, 4.147], [5.439, 0.128, 12.694], [4.765, 6.077, 8.787], [12.483, 3.698, 4.302], [6.681, 3.334, 10.818], [3.509, 1.323, 3.588]], "Se": [[4.512, 7.858, 2.624], [6.834, 2.515, 5.048], [11.463, 12.866, 10.763], [13.477, 5.744, 13.278], [12.769, 6.602, 6.055], [11.673, 8.659, 11.031], [8.973, 7.871, 6.054], [5.262, 1.23, 10.334], [10.572, 2.189, 10.54], [1.85, 3.297, 4.044], [13.757, 9.023, 14.164], [11.776, 4.985, 1.102], [11.012, 13.093, 4.815], [8.562, 0.858, 4.955], [2.846, 0.598, 12.683], [5.406, 12.209, 11.541], [9.134, 2.404, 13.964], [7.365, 6.644, 9.525], [0.13, 12.091, 12.035], [12.206, 2.185, 6.437], [8.409, 1.332, 10.312], [8.74, 13.369, 13.286], [1.88, 4.433, 14.054], [8.275, 5.932, 1.266], [0.33, 14.099, 5.784], [7.914, 11.398, 5.078], [6.955, 3.111, 13.498], [6.71, 8.026, 3.598], [14.423, 6.381, 2.844], [10.444, 9.566, 12.836], [0.535, 2.675, 0.36], [9.41, 13.849, 8.045], [12.583, 1.468, 2.907], [1.607, 8.225, 5.625], [0.971, 5.119, 12.0], [13.013, 11.945, 2.311], [3.703, 4.67, 4.44], [8.691, 10.754, 1.618], [5.946, 13.596, 7.556], [4.33, 5.578, 2.248], [4.172, 10.707, 5.492], [10.929, 12.31, 7.02], [1.417, 12.322, 13.981], [6.885, 0.003, 1.868], [9.622, 5.68, 12.173], [3.152, 9.441, 12.536], [1.655, 9.818, 2.387], [9.991, 4.419, 4.357], [8.862, 1.02, 2.643], [12.375, 0.14, 14.311], [13.759, 1.499, 11.296], [4.912, 11.386, 2.528], [2.349, 5.092, 7.386], [2.234, 3.692, 9.236], [2.764, 8.779, 8.951], [2.012, 14.154, 2.206], [10.544, 5.18, 8.548], [4.384, 4.496, 11.873], [2.517, 12.608, 8.601], [5.236, 7.244, 6.534], [11.46, 12.611, 0.662], [6.704, 10.168, 8.553], [3.673, 13.985, 7.15], [5.298, 11.644, 0.139], [10.864, 8.254, 3.08], [4.302, 2.383, 1.329], [7.447, 4.054, 6.698], [13.863, 9.991, 7.998], [8.185, 9.541, 12.262], [0.793, 0.37, 9.724], [5.013, 8.224, 11.827], [0.918, 2.012, 8.127], [5.283, 6.263, 13.107], [0.799, 12.011, 4.826], [5.547, 3.604, 8.02], [1.478, 8.986, 10.906], [12.616, 5.188, 9.665]]}}, "notes_on_the_results": {"why_null": "Values of youngs_modulus_gpa, bulk_modulus_gpa and shear_modulus_gpa that aren't known to be sound are left out."}, "run_times": ["melt and quench on a learned NEP in LAMMPS, and an anneal on PET-MAD-S 1.6, 6 runs (100 atoms): 928 to 1,074 s each on 4 vCPUs (AMD EPYC).", "r²SCAN+rVV10 relaxation in our DFT code, 6 runs (100 atoms): 106 to 192 s each on 8 vCPUs (AMD EPYC).", "r²SCAN optical spectrum and HSE06 levels in our DFT code, 6 runs (100 atoms): 125 to 484 s each on 16 vCPUs (AMD EPYC, Intel Xeon)."]}